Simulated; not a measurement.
{"formula": "Zr2TiSn", "space_group": "P4/mmm", "property": "orbital make-up of the electronic states", "method": {"name": "r²SCAN, with Löwdin's projections of the states", "program": "our DFT code", "known_error": "In our tests on 61 crystals, our DFT code and VASP agreed within 0.05 eV on a centre and 1 point on a share nine times in ten, but another choice of orbitals often changes a share by 10 to 60% of itself, and typically moves a centre by 0.1 eV, or by 0.3 for an early metal's d and 0.7 for a metal's p."}, "notes": ["Our DFT code projects the states on free atoms' orbitals, made orthogonal by Löwdin's method, and our own script averages over energy, so counts and shares are approximate.", "A shell's centre is the mean energy of the middle 80% of its filled states, over all its element's atoms, and its marks are the means around their 10% and 90% points. Its count includes its share of the bonds, so a formally empty shell has one too.", "Energies are from the Fermi level, and states are counted down to −17 eV. A shell may have gaps between its marks, so its centre is a mean and needn't be a level. Weight in a distant band can pull a mark far out, and the centre too.", "Densities of states are of both spins, and are converged to about 5%, except beside narrow peaks and in dips. Those at the Fermi level are averaged over about 0.1 eV, so beside a steep edge they take in its tail.", "The rest of the states lies in shells that aren't named, such as most elements' outer s, or in no orbital, as between the atoms. Most metals' empty p shells aren't projected on, so their neighbours' counts and shares take in part of that weight.", "These states are calculated without spin–orbit coupling, which would split Sn 5p.", "The remaining notes are on the crystal's structure and ground state.", "r²SCAN can give a metal moments that are too large, or that the real one lacks, and can choose the wrong order."], "values": {"filled_shells": {"Zr 4d": {"electrons_per_atom": 3.2, "centre_eV": -1.64, "lower_mark_eV": -4.2, "upper_mark_eV": -0.3}, "Ti 3d": {"electrons_per_atom": 2.8, "centre_eV": -1.21, "lower_mark_eV": -2.9, "upper_mark_eV": -0.3}, "Sn 5s": {"electrons_per_atom": 1.3, "centre_eV": -8.19, "lower_mark_eV": -8.8, "upper_mark_eV": -6.5}, "Sn 5p": {"electrons_per_atom": 3.2, "centre_eV": -3.0, "lower_mark_eV": -4.5, "upper_mark_eV": -1.3}}, "states_at_the_fermi_level_per_eV_per_atom": 0.88, "mean_states_per_eV_per_atom_in_ranges_from_the_fermi_level": {"−1.5 to 0 eV": 0.97, "−0.3 to 0 eV": 0.93, "0 to 0.3 eV": 0.89, "0 to 1.5 eV": 0.79}, "shares_at_the_fermi_level_percent": {"Zr 4d": 55, "Ti 3d": 26, "Sn 5p": 8, "the rest": 11}, "states_at_the_fermi_level_per_eV_per_atom_of_its_element": {"Zr 4d": 0.96, "Ti 3d": 0.91, "Sn 5s": 0.014, "Sn 5p": 0.29}}, "structure": {"cell": {"a": 4.505, "c": 4.197}, "sites": [["Zr", "2e", 0, 0.5, 0.5], ["Ti", "1a", 0, 0, 0], ["Sn", "1c", 0.5, 0.5, 0]], "relaxed_in": "r²SCAN", "starting_structure": "a calculated one from the Alexandria database"}, "ground_state": {"method": "r²SCAN", "program": "our DFT code", "energy_above_hull_meV_per_atom": 68, "magnetic_order": "antiferromagnetic"}, "notes_on_the_results": {"notes": ["Within 1.5 eV of the Fermi level the density of states, per eV and atom and averaged over about 0.1 eV, is highest (1.25) at +0.75 eV. It stays above half of that from −1.43 to +1.03 eV. Within 1.5 eV of the Fermi level it is lowest (0.37) at +1.15 eV."]}, "run_times": {"this_property": ["Our DFT code, r²SCAN single point with density of states (8 atoms, 8×8×8 k-mesh, 15×15×15 k-mesh for the density of states, spin-polarised): 37 s on 16 vCPUs (AMD EPYC)."]}}